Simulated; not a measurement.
{"formula": "WNiRh2", "space_group": "I4/mmm", "property": "electric field gradients and quadrupole couplings", "method": {"name": "r²SCAN", "program": "our DFT code", "known_error": "In our tests on 74 crystals, 83 quadrupole couplings of various elements lay typically 10% from the measured ones, and within 25% four times in five, though small ones can be far off."}, "notes": ["The gradients are for atoms at rest. Vzz is the tensor's principal value of largest size. A coupling is the size of eQVzz/h, for the isotope's tabulated quadrupole moment Q (Stone, IAEA, INDC(NDS)-0833, 2021).", "Spin–orbit coupling is left out, which can move the gradients at and beside W. In our tests it moved some heavy elements' by next to nothing, and Bi's in Bi₂Se₃ by over half.", "The gradient at Ni is less sure than the known error says. In our repeats of gradients over 0.3 × 10²¹ V/m² that passed our other checks, our DFT code's and VASP's sizes differed by over a quarter at 17 of 48 sites of Ni and 12 of 44 of Ir, against 4% of all others.", "We haven't compared a gradient at W with measurement, so the known error doesn't cover it."], "caution": "Some of these results are doubtful; see the notes after them.", "values": {"sites": {"W": {"Vzz_1e21_V_per_m2": -5.64, "asymmetry": 0.0}, "Ni": {"Vzz_1e21_V_per_m2": -3.1, "asymmetry": 0.0, "Vzz_axis": "along c", "isotope": "61Ni", "quadrupole_coupling_size_MHz": 12.1, "highest_NQR_line_MHz": 6.07}, "Rh": {"Vzz_1e21_V_per_m2": 1.44, "asymmetry": 0.0}}}, "structure": {"cell": {"a": 3.815, "c": 7.352}, "sites": [["W", "2a", 0, 0, 0], ["Ni", "2b", 0, 0, 0.5], ["Rh", "4d", 0, 0.5, 0.25]], "relaxed_in": "r²SCAN", "starting_structure": "a calculated one from the Alexandria database"}, "ground_state": {"method": "r²SCAN", "program": "our DFT code", "energy_above_hull_meV_per_atom": 45, "magnetic_order": "none"}, "notes_on_the_results": {"notes": ["By Löwdin's projections, Ni's d orbitals hold 8.80 electrons, and dxy + dx²−y² − (dxz + dyz)/2 − dz² is −0.07, with z along the axis of Vzz. These counts move charge from anions to cations, so they compare only between sites with like neighbours, and to about 0.03 electron. A positive imbalance makes Vzz more positive, but uneven p orbitals, which aren't counted, often outweigh it.", "At W and Rh, a coarser mesh of k-points may change the gradient by up to a quarter, or by 0.04 × 10²¹ V/m² where it is small.", "The remaining notes are on the crystal's structure and ground state.", "The crystal lies 45 meV per atom above another structure of this formula, one from Alexandria in space group Pmmn."]}, "run_times": {"this_property": ["Our DFT code, r²SCAN single point with electric field gradients (4 atoms, 21,296 k-points): 11 s on 16 vCPUs (AMD EPYC).", "Our DFT code, r²SCAN single point with electric field gradients (4 atoms, 7,776 k-points): 28 s on 4 vCPUs (Intel Xeon).", "Our DFT code, r²SCAN single point (4 atoms, 3,888 k-points): 33 s on 4 vCPUs (Intel Xeon).", "Together these used 7.0 vCPU-minutes."]}}